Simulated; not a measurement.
{"formula": "Cs3As2F9", "space_group": "P-3m1", "property": "lattice thermal conductivity", "of": {"temperature_K": 300}, "method": {"name": "harmonic phonons by finite displacements in r²SCAN", "program": "Our DFT code for the forces and phonopy 4.13 for the interpolation, with our own scripts for the force constants and sums", "known_error": "In our tests of r²SCAN, 11 of 136 crystals with a measured structure had an imaginary mode, and in 7 crystals whose lowest mode was at 20i to 73i cm⁻¹, VASP's lay within 9 cm⁻¹ of it."}, "notes": ["The remaining notes are on the crystal's structure and ground state.", "The gap of a halide in r²SCAN is typically 25 to 35% too narrow, by our tests."], "caution": "Some of these results are doubtful; see the notes after them.", "values": {"conductivity_W_per_m_K": null}, "structure": {"cell": {"a": 6.69, "c": 7.683}, "sites": [["Cs", "1a", 0, 0, 0], ["Cs", "2d", "1/3", "2/3", 0.3247], ["As", "2d", "1/3", "2/3", 0.8372], ["F", "3e", 0.5, 0, 0], ["F", "6i", 0.2045, 0.7955, 0.6949]], "relaxed_in": "r²SCAN", "starting_structure": "a calculated one from the Alexandria database"}, "ground_state": {"method": "r²SCAN", "program": "our DFT code", "energy_above_hull_meV_per_atom": 38, "magnetic_order": "none"}, "notes_on_the_results": {"notes": ["No conductivity was calculated, since the Boltzmann equation needs every phonon to be real.", "There are imaginary modes at 4 of the 4 wavevectors that were calculated. The lowest calculated mode is 164i cm⁻¹ at A. It has 100% of its kinetic energy on F. F moves furthest. So the crystal would distort at 0 K, unless zero-point motion prevents it. Heat can make such a structure stable, which harmonic phonons can't show."]}, "run_times": {"this_property": ["Our DFT code, r²SCAN single point, 15 runs (14 atoms, 48 k-points): 10 to 72 s each on 4 vCPUs, summing to 6.3 min.", "Our DFT code, r²SCAN single point, 33 runs (28 atoms, 24 k-points): 8 to 32 s each on 16 vCPUs, summing to 10 min.", "Our DFT code, r²SCAN DFPT permittivity and Born charges with their ground state (14 atoms, 36 k-points, further k-points of its own for the field's response): 6 s on 16 vCPUs (AMD EPYC).", "phonopy, phonon spectrum and thermal properties from given force constants (14 atoms): 3 s on 4 vCPUs (AMD EPYC).", "phonopy, phonon density of states from given force constants (14 atoms): 2 s on 4 vCPUs (AMD EPYC).", "Together these used 3.2 vCPU-hours."]}}